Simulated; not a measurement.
{"formula": "Sr5Ga6O14", "space_group": "P2_1/c", "property": "point defect", "of": {"defect": "Co on Ga's site", "site": ["Ga", "4e", 0.1043, 0.7287, 0.7394]}, "method": {"name": "HSE06 supercell at one k-point, with the atoms held where r²SCAN left them after a search in PBEsol, and corrected for its size", "program": "VASP 6.6.1, with our DFT code for the band gap and the permittivities, and pydefect 0.10.1 for the correction", "known_error": "Twelve levels of V to Ni in five semiconductors, none an oxide or halide, lay 0.2 eV too near the valence band on average and up to 0.75."}, "notes": ["Where Co has a partly filled d or f shell, its levels are less sure, since its structures and spins are r²SCAN's, and a hybrid too can misplace such a shell.", "An electron that might trap itself beside it wasn't sought. Only the nearest neighbours are listed, so longer bonds may be left out.", "The remaining notes are on the crystal's structure and ground state.", "The measured crystal that matches it was made under high pressure, and may be only metastable at normal pressure.", "The gap in r²SCAN is typically 20 to 30% too narrow, by our tests."], "caution": "Some of these results are doubtful; see the notes after them.", "structure": {"cell": {"a": 8.156, "b": 8.191, "c": 10.894, "beta": 92.33}, "sites": [["Sr", "2a", 0, 0, 0], ["Sr", "4e", 0.1593, 0.09, 0.469], ["Sr", "4e", 0.4083, 0.7477, 0.0026], ["Ga", "4e", 0.1043, 0.7287, 0.7394], ["Ga", "4e", 0.2688, 0.0862, 0.753], ["Ga", "4e", 0.3867, 0.0598, 0.2122], ["O", "4e", 0.1015, 0.1816, 0.8377], ["O", "4e", 0.1058, 0.7208, 0.9056], ["O", "4e", 0.1633, 0.5774, 0.1618], ["O", "4e", 0.228, 0.5819, 0.6515], ["O", "4e", 0.3369, 0.2381, 0.6387], ["O", "4e", 0.4133, 0.0586, 0.3771], ["O", "4e", 0.4243, 0.0104, 0.8654]], "relaxed_in": "r²SCAN", "starting_structure": "a measured one from the Crystallography Open Database"}, "values": {"host_band_gap_eV": 4.76, "stable_charges": [1, 0, -1], "transition_levels": [{"charges": "+1/0", "above_valence_band_eV": 1.05, "below_conduction_band_eV": 3.71}, {"charges": "0/-1", "above_valence_band_eV": 2.87, "below_conduction_band_eV": 1.9}]}, "ground_state": {"method": "r²SCAN", "program": "our DFT code", "energy_above_hull_meV_per_atom": 4, "magnetic_order": "none"}, "notes_on_the_results": {"notes": ["Charges from +2 to −2 were calculated, in a supercell of 100 atoms whose images lie 11.6 Å apart. There, at one mean-value k-point, away from Γ, VASP relaxed 27 defect structures with PBEsol, and then, with r²SCAN, the best at each charge that the defect held. A relaxation stops, often at its first step in the second functional, once it is predicted to gain under 4 meV more in the first or 8 meV in the second, and that gain is counted. One that runs out of steps may have up to 50 meV left. The size correction (after Kumagai and Oba) uses a static permittivity of 8.2 to 12.2 by axis. Of three sites it is on the one that is lowest at a charge of 0, by 0.02 and 0.07 eV in PBEsol. Its other charges were started only there, and on another site its levels may differ.", "VASP then ran HSE06 on four of the defect's structures and on the perfect cell, with the atoms held. Those are the states that were stable in r²SCAN or might become so, and the hybrid hasn't tested any other charge. The valence-band top is the perfect cell's highest level, moved by r²SCAN's step from its k-point to the true top, and the gap of 4.8 eV is HSE06's by our DFT code.", "As the Fermi level rises through the gap, the defect's charge goes from +1 to 0, then −1. (+1/0) lies 1.05 eV above the valence-band top and 3.71 eV below the conduction-band bottom. (0/−1) lies 2.87 eV above the valence-band top and 1.90 eV below the conduction-band bottom.", "Counting from the valence-band top, the study from r²SCAN's energies, in the same gap, has (+1/0) at 1.67 eV; (0/−1) at 3.25 eV.", "At a charge of 0, with four unpaired electrons and 80% of the atoms' spin on one Co, it has 4 O at 1.78 to 1.94 Å, where Ga had 4 O at 1.81 to 1.89 Å. At a charge of −1, with three unpaired electrons and 92% of the atoms' spin on one Co, it has 4 O at 1.89 to 1.99 Å, where Ga had 4 O at 1.81 to 1.89 Å. At a charge of +1, with five unpaired electrons and 67% of the atoms' spin on one Co, it has 4 O at 1.74 to 1.83 Å, where Ga had 4 O at 1.81 to 1.89 Å.", "HSE06 often makes so wide a gap too narrow, by a few tenths of an eV or, in the widest, by over 2 eV, so levels may lie further from one edge or both than is given, and one just inside the true gap may be missed."]}, "run_times": {"this_property": ["Our DFT code, r²SCAN single point (50 atoms, 18 k-points): 12 s on 16 vCPUs (AMD EPYC).", "Our DFT code, HSE06 single point with band energies (50 atoms, 8 k-points, bands at 1 k-point): 2.8 min on 32 vCPUs (AMD EPYC).", "Our DFT code, r²SCAN single point with band energies (50 atoms, 36 k-points, bands at 4 k-points): 19 s on 16 vCPUs (AMD EPYC).", "Our DFT code, r²SCAN DFPT Γ-point phonons, permittivity and Born charges with their ground state (50 atoms, 18 k-points, further k-points of its own for the field's response): 5.1 min on 16 vCPUs (AMD EPYC).", "pydefect, finite-size charge corrections, 31 runs: 2 to 3 s each on 4 vCPUs, summing to 77 s.", "Its runs, timed or not, include those on the perfect crystal, and the semilocal search for the defect's structures."]}}